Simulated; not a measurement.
{"formula": "VFeGaC", "space_group": "P-3m1", "property": "altermagnetism and spin splitting", "method": {"name": "r²SCAN", "program": "dft", "known_error": "Its classing of a given order agreed with a second analysis for all 137 antiferromagnets in our tests, so it is as sure as the calculated order and structure."}, "notes": ["The remaining notes are on the crystal's structure and ground state.", "r²SCAN puts the magnetic metals Cr, Fe and Co too low in energy beside many of their compounds, so one that has been made can seem unstable, most of all where that element is among its competing phases.", "r²SCAN can give a metal moments that are too large, or that the real one lacks, and can choose the wrong order."], "caution": "The crystal's structure or ground state is in some doubt; see the notes after the results.", "structure": {"cell": {"a": 2.889, "c": 12.434}, "sites": [["V", "2d", "1/3", "2/3", 0.0896], ["Fe", "2d", "1/3", "2/3", 0.4187], ["Ga", "2d", "1/3", "2/3", 0.742], ["C", "1a", 0, 0, 0], ["C", "1b", 0, 0, 0.5]], "relaxed_in": "r²SCAN", "starting_structure": "a calculated one from the Open Quantum Materials Database"}, "values": {"is_altermagnet": false, "largest_spin_moment_within_a_sphere_μB": 1.9}, "ground_state": {"method": "r²SCAN", "program": "dft", "energy_above_hull_meV_per_atom": 129, "magnetic_order": "antiferromagnetic"}, "notes_on_the_results": {"notes": ["In the calculated order, spins are opposed in 1/6 of the Fe–Fe pairs at 2.62 Å and in 1/3 at 2.89 Å. The real crystal's pattern can be another.", "It isn't an altermagnet, since a translation takes one spin's atoms to the other's, which makes the two spins' bands the same at every k-point. None of the orders that were searched is one.", "The remaining notes are on the crystal's structure and ground state.", "In its magnetic order, a distortion shifts atoms by up to 0.03 Å, which is averaged out in the structure that is given."]}}